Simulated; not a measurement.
{"formula": "Y2Ni3", "space_group": "Fdd2", "property": "Bader charges", "method": {"name": "r²SCAN, with Bader's analysis of the density", "program": "our DFT code", "known_error": "In our tests on over 100 crystals, our DFT code's and VASP's mean charges of an element differed by 0.01 e in the median, and by about 0.3 e at most, in perchlorates, where our DFT code's match a calculation with all the electrons."}, "notes": ["Sites are numbered by element in the order of the structure's list, and are given only where an element's atoms differ by 0.05 e or more.", "A Bader charge is not an oxidation state: in a salt it's usually smaller, and in an alloy it also counts how the atoms share the space.", "Our own script averages the atoms' charges, and gives any maximum of the density on a bond between two like atoms of a non-metal or metalloid to those atoms.", "Electrons between the atoms, as in an electride, count as an atom's unless the density has a maximum there."], "structure": {"cell": {"a": 8.835, "b": 15.032, "c": 5.227}, "sites": [["Y", "16b", 0.0794, 0.2018, 0], ["Ni", "8a", 0, 0, 0.2442], ["Ni", "16b", 0.0756, 0.1262, 0.4953]], "relaxed_in": "r²SCAN", "starting_structure": "a calculated one from the Alexandria database"}, "values": {"mean_charges_e": {"Y": 1.5, "Ni": -1.0}, "charges_of_unlike_sites_e": {"Ni1": -0.93, "Ni2": -1.04}, "mean_basin_volumes_Å3": {"Y": 15.9, "Ni": 18.3}}, "ground_state": {"method": "r²SCAN", "program": "our DFT code", "energy_above_hull_meV_per_atom": 32, "magnetic_order": "none"}, "notes_on_the_results": {"notes": ["The remaining notes are on the crystal's structure and ground state.", "Another structure of this formula, one built by analogy with a form of La₂Ni₃, in space group Cmce, lies 19 meV per atom below the crystal."]}, "run_times": {"this_property": ["Our DFT code, r²SCAN single point with Bader charges (10 atoms, 600 k-points): 2.2 min on 4 vCPUs (Intel Xeon)."]}}